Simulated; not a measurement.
{"formula": "ScPtP", "space_group": "Pnma", "property": "Seebeck coefficient against doping and temperature", "of": {"carriers": "electrons"}, "method": {"name": "Boltzmann equation at a constant relaxation time, on r²SCAN's bands with spin–orbit coupling", "program": "The DFT code and BoltzTraP2 26.3.1", "known_error": "In our tests on six undoped semimetals at 300 K, it had the wrong sign in four, and missed the measured coefficients by 9 to 177 μV/K. In later tests with the DFT code on ScAs and WSi₂, whose bands overlap by over 1 eV, it had the right signs, and missed their small coefficients by up to 7 μV/K. Our only test on a doped crystal whose bands overlap by over 0.1 eV in r²SCAN was Cu₃SbSe₄, which is really a semiconductor, and there it missed measured coefficients by up to 340 μV/K."}, "notes": ["BoltzTraP2 interpolated the bands from 676 k-points that symmetry leaves distinct, and misses further points near the edges by about 2 meV.", "Each mass is that of one parabolic band with as many electrons and the same conductivity or Seebeck coefficient. Those are of the electrons alone, and count the undoped crystal's own among them.", "The values without an axis are for grains of all orientations side by side.", "While one sign of carrier conducts, the coefficient depends on how the relaxation time changes with energy, and not on its length. The second set of values has scattering in proportion to the density of states, which in doped crystals missed measurements by more, nearly always falling short, and sometimes had the wrong sign. Among undoped semimetals it had the measured sign in CoSi, NbP, NbAs, TaAs and ScAs, but on r²SCAN's bands not in Fe₂VAl.", "Doping only moves the Fermi level in the static crystal's bands, which is crude at 10²¹ per cm³. Phonon drag and polarons are left out, and whether the crystal can be so doped or so heated isn't calculated."], "caution": "Some of these results are doubtful; see the notes after them.", "structure": {"cell": {"a": 6.677, "b": 3.829, "c": 7.411}, "sites": [["Sc", "4c", 0.0319, 0.25, 0.1818], ["Pt", "4c", 0.1557, 0.25, 0.5595], ["P", "4c", 0.2424, 0.25, 0.8742]], "relaxed_in": "r²SCAN", "starting_structure": "a calculated one from the Materials Project"}, "values": {"net_doping_per_cm3": [1e+18, 1e+19, 1e+20, 1e+21], "seebeck_coefficient_microvolt_per_K": {"300 K": [-4, -5, -13, -22], "600 K": [-10, -12, -24, -51], "900 K": [-15, -16, -27, -70]}, "seebeck_coefficient_with_scattering_by_density_of_states_microvolt_per_K": {"300 K": [-25, -25, -21, 31], "600 K": [-31, -31, -27, 30], "900 K": [-28, -28, -25, 20]}, "seebeck_coefficient_by_axis_microvolt_per_K": {"a": {"300 K": [-15, -16, -22, -9], "600 K": [-28, -29, -36, -32], "900 K": [-29, -29, -36, -52]}, "b": {"300 K": [-2, -3, -14, -28], "600 K": [-8, -10, -25, -59], "900 K": [-14, -15, -28, -76]}, "c": {"300 K": [4, 3, -2, -26], "600 K": [4, 3, -9, -58], "900 K": [-2, -3, -15, -80]}}, "conductivity_over_relaxation_time_1e18_per_ohm_m_s": {"300 K": [20, 20, 21, 48], "600 K": [23, 23, 24, 45], "900 K": [27, 27, 28, 43]}, "conductivity_over_relaxation_time_by_axis_1e18_per_ohm_m_s": {"a": {"300 K": [19, 19, 21, 42], "600 K": [21, 21, 23, 40], "900 K": [24, 24, 25, 38]}, "b": {"300 K": [23, 23, 24, 62], "600 K": [27, 27, 28, 58], "900 K": [33, 33, 34, 55]}, "c": {"300 K": [19, 19, 19, 39], "600 K": [21, 21, 21, 36], "900 K": [24, 24, 24, 36]}}, "undoped_seebeck_coefficient_microvolt_per_K": {"300 K": -4, "600 K": -10, "900 K": -15}, "undoped_seebeck_coefficient_with_scattering_by_density_of_states_microvolt_per_K": {"300 K": -25, "600 K": -31, "900 K": -28}, "undoped_seebeck_coefficient_by_axis_microvolt_per_K": {"a": {"300 K": -15, "600 K": -28, "900 K": -29}, "b": {"300 K": -2, "600 K": -8, "900 K": -14}, "c": {"300 K": 4, "600 K": 4, "900 K": -2}}, "undoped_conductivity_over_relaxation_time_1e18_per_ohm_m_s": {"300 K": 20, "600 K": 23, "900 K": 27}, "undoped_conductivity_over_relaxation_time_by_axis_1e18_per_ohm_m_s": {"a": {"300 K": 19, "600 K": 21, "900 K": 24}, "b": {"300 K": 23, "600 K": 27, "900 K": 33}, "c": {"300 K": 19, "600 K": 21, "900 K": 24}}, "undoped_carriers_of_each_sign_per_cm3": {"300 K": 1e+20, "600 K": 1.5e+20, "900 K": 2.4e+20}, "fermi_level_above_the_conduction_band_bottom_eV": {"300 K": [0.1, 0.1, 0.13, 0.36], "600 K": [0.11, 0.11, 0.14, 0.34], "900 K": [0.11, 0.12, 0.14, 0.3]}, "conductivity_mass_in_electron_masses": {"300 K": [0.28, 0.28, 0.3, 0.59], "600 K": [0.34, 0.34, 0.36, 0.64], "900 K": [0.45, 0.45, 0.47, 0.71]}, "seebeck_mass_in_electron_masses": {"300 K": [0.6, 0.6, 0.6, 0.73], "600 K": [0.66, 0.66, 0.67, 0.93], "900 K": [0.77, 0.77, 0.79, 1.1]}, "highest_power_factor_over_relaxation_time_1e10_W_per_m_K2_s": {"300 K": 3.1, "600 K": 12, "900 K": 21}, "doping_at_that_power_factor_per_cm3": {"300 K": 5e+20, "600 K": 1e+21, "900 K": 1e+21}, "seebeck_coefficient_at_that_power_factor_microvolt_per_K": {"300 K": -30, "600 K": -51, "900 K": -70}, "overlap_of_these_bands_eV": 0.27}, "ground_state": {"method": "r²SCAN", "program": "dft", "energy_above_hull_meV_per_atom": 0, "magnetic_order": "none"}, "notes_on_the_results": {"notes": ["The undoped crystal's own electrons and holes change the coefficient by 10 μV/K or more up to 10²⁰ per cm³ at 300 K, up to 10²⁰ at 600 K and up to 10²¹ at 900 K, and the second set's often at heavier doping and lower temperature too. Those values hang on the overlap, and on giving electrons and holes the same relaxation time. r²SCAN can close a real gap. HSE06 gives these bands no gap.", "The bands have an overlap of 0.27 eV, against an overlap of 0.29 eV without spin–orbit coupling. A narrow gap or an overlap can change much with the method, and these results with it.", "Within 0.3 eV of their bottom, the conduction bands have minima at the zone-boundary point k = (0.5, 0, 0.5) (one valley, shared by 2 bands). Here k is in the reciprocal axes of the conventional cell. Valleys with a barrier of under 15 meV between them count as one.", "If the real crystal has a gap, even HSE06 may leave it too narrow or closed, since the structure was relaxed without one, which can move the bonds that set it.", "The undoped values hang on the overlap, and the coefficient above all on the assumption that electrons and holes have the same relaxation time.", "The highest power factor is sought among the dopings of 10¹⁷ to 10²¹ per cm³ that give the coefficient the carriers' own sign, and leave the Fermi level within 0.5 eV of the overlap. At 600 and 900 K it is still rising at one of those limits. At 300, 600 and 900 K its coefficient is under 100 μV/K in size, so the carriers' own conduction of heat would leave a poor thermoelectric."]}, "run_times": {"this_property": ["r²SCAN+SOC single point with band energies, 4 runs (12 atoms, 270 k-points): from 29 s (bands at 52 k-points) to 68 s (bands at 254 k-points) on 16 vCPUs (AMD EPYC), summing to 3.6 min.", "BoltzTraP2, band interpolation and Boltzmann transport (12 atoms, 12 bands, 676 irreducible k-points): 21 s on 4 vCPUs (Intel Xeon).", "BoltzTraP2, band interpolation and search for valleys (12 atoms, 12 bands, 676 irreducible k-points): 17 s on 4 vCPUs (Intel Xeon).", "Together these used 60 vCPU-minutes."]}}